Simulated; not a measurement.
{"formula": "RbCoF3", "space_group": "Pm-3m", "property": "the optical frequencies, with the atoms that move in each", "method": {"name": "lattice dynamics at Γ, starting from the crystal as relaxed in PBEsol", "program": "our DFT code", "run_in": "PBEsol", "as_run": ["Our DFT code calculated the vibrations at Γ by perturbation theory in PBEsol, for the relaxed crystal, in its magnetic order and averaged over that order's domains."], "in_general": "The harmonic frequencies at the zone centre of the primitive cell are calculated in the ground state's own method and magnetic order, for a metal or an insulator. They leave out the longitudinal shift, anharmonicity and the rest of the zone, so they can't show that a crystal is stable. Against 15 or more crystals' measurements, r²SCAN's and HSE06's highest frequency was typically 2 or 3% off, more if soft. Our DFT code gives the force constants, or VASP the forces on displaced atoms, from which our own scripts take them. The scripts impose the crystal's symmetry and the acoustic sum rule, and find the modes."}, "notes": ["Our DFT code calculated the vibrations at Γ by perturbation theory in PBEsol, for the relaxed crystal, in its magnetic order and averaged over that order's domains."], "structure": {"cell": {"a": 4.087}, "sites": [["Rb", "1a", 0, 0, 0], ["Co", "1b", 0.5, 0.5, 0.5], ["F", "3c", 0, 0.5, 0.5]], "relaxed_in": "PBEsol", "starting_structure": "a calculated one from the Materials Cloud three-dimensional crystals database, as copied in the data set Massive Atomic Diversity"}, "values": {"lowest_optical_vibration_at_Γ_in_cm⁻¹": 120, "highest_vibration_at_Γ_without_the_longitudinal_shift_in_cm⁻¹": 371}, "notes_on_the_results": {"notes": ["Optical vibrations at Γ in cm⁻¹, each with the element that has the largest share of its kinetic energy: 120 (×3, 56% Rb), 190 (×3, 100% F), 222 (×3, 71% F), 371 (×3, 86% F). In a polar crystal these are the transverse frequencies.", "Each element's frequency in cm⁻¹, if one of its atoms moved in every primitive cell, all in step, with the other atoms held, as a root mean square over sites and directions: Rb 93, Co 193 and F 253. The root mean square of all the frequencies at Γ, with the three acoustic ones as zero, is 218 cm⁻¹."]}, "run_times": {"this_calculation": ["Our DFT code, PBEsol DFPT Γ-point phonons with their ground state (10 atoms, 7×7×7 k-mesh, spin-polarised): 4.0 min on 16 vCPUs (Intel Xeon)."]}}